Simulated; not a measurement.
{"material": "amorphous Al₀.₉Sc₀.₁O₁.₅ on Ge", "family": "amorphous insulators on silicon, germanium and other cubic channels", "design": {"channel": "Ge", "host": "Al", "guest": "Sc", "share": 0.1, "nitrogen": 0}, "what": "one periodic stack of amorphous Al₀.₉Sc₀.₁O₁.₅ and Ge(001), with two interfaces", "formula": "Al54Sc6Ge88O106", "method": "A stack is periodic, with two abrupt interfaces on Ge(001), and has no native oxide, interlayer, hydrogen or fixed charge. The insulator has just enough extra anions to take the electrons of the faces' cut bonds. The insulator was melted and quenched between the faces by the learned potential PET-MAD, with every mass set to 25 u, under restraints that keep the channel whole, its back bonds free of anions, the anions apart and the film unpolarised. Then r²SCAN relaxed it for up to about eight steps at one k-point, with the channel's inner planes held, and lined up the two sides by the potentials at their atoms. The insulator's edges are medians over 6 cells of the glass alone, which PET-MAD quenched and r²SCAN relaxed. They are from PBE0 with 1/ε∞ of exact exchange, in one snapshot of PET-MAD's zero-point and 300 K vibrations. The channel's edges are HSE06's at r²SCAN's lattice, with the valence edge raised as spin–orbit coupling raises r²SCAN's. The code is our DFT code, but for the channel's lattice and spin–orbit shift and the glass's ε∞, which are VASP's.", "check_against_measurements": {"summary": "This method failed its check, against internal photoemission from one group on 12 channels and photoemission from seven groups on silicon. Between channels, a change in the insulator's conduction edge over the channel's valence edge was 0.68 eV off (root mean square), where 0.5 was allowed and predicting no change gives 0.70. A change of insulator was 0.69 eV off for electrons, against 0.64, and 0.87 for holes, against 0.92. Without silica, both were about twice as far off as predicting no change. Against internal photoemission, the conduction edges of insulators other than silica lay 0.5 eV too low on silicon, on average, and 0.5 eV too high on germanium. Barriers for holes were 0.7 eV too high on average, and Al₂O₃'s and HfO₂'s on silicon 0.9 to 2.3 eV too high. Nine of the alloy channels weren't compared, SiGe among them. The channel's gap, which the barrier for electrons subtracts, is unchecked, as are the density, the permittivity and the bonds.", "properties": {}}, "caveats": ["The potential feels no long-range field, and it sets where the ions near the interface end up, and so the interface's dipole. Melting eight pairs again in r²SCAN moved their mean barriers by up to 0.7 eV, and the standard errors leave that out.", "A stack has a gap if r²SCAN gives it over 0.3 eV at its one k-point. The others are averaged in, and the mean is unsound if they are the majority.", "By our own rule, a cell is partly crystallised if its cations' strongest Bragg peak is over half a perfect crystal's. Glassy ones have 0.15 to 0.4 of it, and some lie between.", "The hybrid's gaps of these glasses can miss those of real films by about 2 eV either way. Silica's is 9.9 eV against a measured 8.9 (Afanas'ev and Stesmans, 2000)."], "against_photoemission": "This very pair wasn't compared. In the check's Al₂O₃ on Ge, the insulator's conduction edge over the channel's valence edge is 0.58 eV above one group's measured value, and the barrier for holes is 0.48 eV above what follows from that group's gap of the insulator. This design may miss by another amount.", "this_stack": {"electron_barrier_ev": 2.497, "hole_barrier_ev": 3.887, "r2scan_gap_at_one_k_point_ev": 0.527}, "mean_of_all_stacks": {"electron_barrier_ev": 2.637, "hole_barrier_ev": 3.746, "percent_with_a_gap": 90.0}, "partly_crystallised": false, "strongest_bragg_peak_of_the_cations": 0.249, "mean_atom_of_the_channel_faces": {"bonds_to_insulator_anions": 2.0, "bonds_to_insulator_cations": 0.062, "bonds_along_the_face": 0.0, "share_with_under_four_bonds": 0.0}, "largest_force_left_ev_angstrom": 0.041, "quench_ps": 13.8, "structure_from_learned_potential": {"lattice_angstrom": [[11.361, 0.0, 0.0], [0.0, 11.361, 0.0], [0.0, 0.0, 32.963]], "sites_fractional": [["Ge", 0.0064, 0.0013, 0.4181], ["Ge", 0.2012, 0.2141, 0.4323], ["Ge", 0.0146, 0.5383, 0.4349], ["Ge", 0.2241, 0.7419, 0.4214], ["Ge", 0.498, 0.9908, 0.4303], ["Ge", 0.7354, 0.1787, 0.4428], ["Ge", 0.5334, 0.5289, 0.4368], ["Ge", 0.7865, 0.8159, 0.4301], ["Ge", 0.114, 0.3781, 0.3921], ["Ge", 0.3658, 0.1264, 0.3917], ["Ge", 0.1208, 0.8708, 0.3767], ["Ge", 0.3813, 0.6248, 0.3904], ["Ge", 0.6482, 0.3679, 0.3994], ["Ge", 0.8671, 0.1252, 0.3841], ["Ge", 0.6263, 0.8795, 0.3839], ["Ge", 0.8714, 0.6387, 0.3914], ["Ge", 0.9971, 0.2561, 0.3453], ["Ge", 0.2554, 0.0027, 0.3435], ["Ge", 0.9904, 0.7443, 0.3417], ["Ge", 0.251, 0.4959, 0.3478], ["Ge", 0.5046, 0.2552, 0.3505], ["Ge", 0.7482, 0.0015, 0.3415], ["Ge", 0.4993, 0.7479, 0.3447], ["Ge", 0.7533, 0.498, 0.3486], ["Ge", 0.125, 0.125, 0.3016], ["Ge", 0.375, 0.375, 0.3016], ["Ge", 0.125, 0.625, 0.3016], ["Ge", 0.375, 0.875, 0.3016], ["Ge", 0.625, 0.125, 0.3016], ["Ge", 0.875, 0.375, 0.3016], ["Ge", 0.625, 0.625, 0.3016], ["Ge", 0.875, 0.875, 0.3016], ["Ge", 0.0, 0.0, 0.2585], ["Ge", 0.25, 0.25, 0.2585], ["Ge", 0.0, 0.5, 0.2585], ["Ge", 0.25, 0.75, 0.2585], ["Ge", 0.5, 0.0, 0.2585], ["Ge", 0.75, 0.25, 0.2585], ["Ge", 0.5, 0.5, 0.2585], ["Ge", 0.75, 0.75, 0.2585], ["Ge", 0.125, 0.375, 0.2154], ["Ge", 0.375, 0.125, 0.2154], ["Ge", 0.125, 0.875, 0.2154], ["Ge", 0.375, 0.625, 0.2154], ["Ge", 0.625, 0.375, 0.2154], ["Ge", 0.875, 0.125, 0.2154], ["Ge", 0.625, 0.875, 0.2154], ["Ge", 0.875, 0.625, 0.2154], ["Ge", 0.0, 0.25, 0.1723], ["Ge", 0.25, 0.0, 0.1723], ["Ge", 0.0, 0.75, 0.1723], ["Ge", 0.25, 0.5, 0.1723], ["Ge", 0.5, 0.25, 0.1723], ["Ge", 0.75, 0.0, 0.1723], ["Ge", 0.5, 0.75, 0.1723], ["Ge", 0.75, 0.5, 0.1723], ["Ge", 0.125, 0.125, 0.1292], ["Ge", 0.375, 0.375, 0.1292], ["Ge", 0.125, 0.625, 0.1292], ["Ge", 0.375, 0.875, 0.1292], ["Ge", 0.625, 0.125, 0.1292], ["Ge", 0.875, 0.375, 0.1292], ["Ge", 0.625, 0.625, 0.1292], ["Ge", 0.875, 0.875, 0.1292], ["Ge", 0.0053, 0.9968, 0.0834], ["Ge", 0.2561, 0.2471, 0.0841], ["Ge", 0.0064, 0.4948, 0.0852], ["Ge", 0.2538, 0.7459, 0.0862], ["Ge", 0.5068, 0.9986, 0.0871], ["Ge", 0.759, 0.2475, 0.0843], ["Ge", 0.5069, 0.4971, 0.0827], ["Ge", 0.7556, 0.7461, 0.0835], ["Ge", 0.1393, 0.3775, 0.0401], ["Ge", 0.3932, 0.1272, 0.0432], ["Ge", 0.1388, 0.873, 0.0419], ["Ge", 0.38, 0.6278, 0.0413], ["Ge", 0.6465, 0.3781, 0.0391], ["Ge", 0.8881, 0.1258, 0.0385], ["Ge", 0.6364, 0.8842, 0.0428], ["Ge", 0.8931, 0.6248, 0.0408], ["Ge", 0.012, 0.2607, 0.9934], ["Ge", 0.2878, 0.9821, 0.0024], ["Ge", 0.0341, 0.7343, 0.9969], ["Ge", 0.2402, 0.5234, 0.9957], ["Ge", 0.5366, 0.2339, 0.9989], ["Ge", 0.7419, 0.0236, 0.9958], ["Ge", 0.4891, 0.7792, 0.0033], ["Ge", 0.8058, 0.4749, 0.9951], ["O", 0.1009, 0.4786, 0.655], ["O", 0.6677, 0.4227, 0.8413], ["O", 0.5568, 0.7958, 0.7621], ["O", 0.5057, 0.5968, 0.5701], ["Al", 0.136, 0.1704, 0.7361], ["Al", 0.2649, 0.8773, 0.6231], ["O", 0.7013, 0.4447, 0.6219], ["Al", 0.2894, 0.3467, 0.7641], ["Al", 0.66, 0.9066, 0.7534], ["O", 0.9389, 0.5125, 0.4796], ["O", 0.5385, 0.0359, 0.5464], ["O", 0.2567, 0.4949, 0.7888], ["O", 0.4902, 0.3056, 0.9554], ["O", 0.6444, 0.9318, 0.619], ["Al", 0.0043, 0.019, 0.8619], ["Al", 0.2841, 0.9902, 0.7036], ["Al", 0.6359, 0.278, 0.8259], ["O", 0.2823, 0.2968, 0.817], ["O", 0.4252, 0.4042, 0.8771], ["O", 0.551, 0.6162, 0.4884], ["Al", 0.9364, 0.4477, 0.8451], ["Al", 0.3615, 0.247, 0.6913], ["Al", 0.2554, 0.4639, 0.6413], ["Al", 0.6624, 0.7105, 0.5116], ["Al", 0.6537, 0.8146, 0.6574], ["Al", 0.3718, 0.3591, 0.4909], ["Al", 0.4088, 0.1255, 0.5424], ["Al", 0.3978, 0.3302, 0.583], ["Al", 0.8133, 0.5676, 0.6196], ["O", 0.7123, 0.8923, 0.7014], ["Al", 0.0467, 0.6584, 0.7759], ["Al", 0.7546, 0.4876, 0.8904], ["O", 0.4364, 0.2831, 0.5319], ["O", 0.8052, 0.979, 0.9508], ["O", 0.0182, 0.5555, 0.736], ["Al", 0.3801, 0.2659, 0.8557], ["O", 0.1379, 0.7569, 0.7508], ["Al", 0.3767, 0.3595, 0.9271], ["O", 0.761, 0.7623, 0.9071], ["O", 0.3272, 0.4951, 0.5135], ["O", 0.4091, 0.6899, 0.825], ["O", 0.9607, 0.0409, 0.8065], ["O", 0.2882, 0.206, 0.7379], ["Sc", 0.5441, 0.5609, 0.6263], ["O", 0.187, 0.7544, 0.6016], ["O", 0.356, 0.1803, 0.59], ["Al", 0.8667, 0.1155, 0.5331], ["O", 0.7249, 0.1506, 0.827], ["Al", 0.4289, 0.614, 0.5258], ["Al", 0.5328, 0.786, 0.8161], ["O", 0.154, 0.0157, 0.7323], ["Al", 0.0039, 0.5793, 0.684], ["Al", 0.5905, 0.0583, 0.8179], ["O", 0.8191, 0.1623, 0.4862], ["O", 0.6224, 0.065, 0.46], ["Al", 0.1926, 0.1325, 0.9199], ["O", 0.7215, 0.3154, 0.6887], ["Sc", 0.8067, 0.7473, 0.8446], ["O", 0.3877, 0.8789, 0.9798], ["Al", 0.0947, 0.8461, 0.7111], ["O", 0.7002, 0.2096, 0.6159], ["O", 0.5438, 0.9268, 0.8349], ["O", 0.0339, 0.732, 0.6714], ["Al", 0.8426, 0.9836, 0.6951], ["Al", 0.8785, 0.1763, 0.8212], ["O", 0.1408, 0.0487, 0.8807], ["O", 0.6175, 0.5563, 0.9018], ["Sc", 0.8126, 0.8091, 0.5779], ["Al", 0.1584, 0.4018, 0.8197], ["O", 0.1153, 0.3212, 0.7676], ["O", 0.3964, 0.641, 0.7346], ["O", 0.8902, 0.3749, 0.7243], ["Al", 0.8768, 0.2526, 0.6929], ["O", 0.9036, 0.9113, 0.4469], ["O", 0.8613, 0.3744, 0.8893], ["O", 0.0248, 0.0963, 0.5394], ["O", 0.0351, 0.5141, 0.8071], ["O", 0.1213, 0.6059, 0.5422], ["O", 0.0736, 0.3739, 0.8642], ["O", 0.0834, 0.3726, 0.5383], ["O", 0.251, 0.2785, 0.4767], ["Al", 0.7545, 0.4688, 0.7061], ["Al", 0.9809, 0.4157, 0.7632], ["O", 0.4029, 0.8797, 0.6033], ["Al", 0.3086, 0.8959, 0.4994], ["Sc", 0.9427, 0.5571, 0.538], ["O", 0.463, 0.3984, 0.4522], ["O", 0.8539, 0.5521, 0.6717], ["Al", 0.0374, 0.2447, 0.5616], ["O", 0.406, 0.9173, 0.718], ["Al", 0.9215, 0.9028, 0.7804], ["Sc", 0.5153, 0.5537, 0.8544], ["O", 0.9168, 0.3064, 0.6433], ["O", 0.1903, 0.0018, 0.6006], ["O", 0.8534, 0.0051, 0.6436], ["O", 0.6344, 0.1263, 0.9786], ["O", 0.306, 0.231, 0.9023], ["O", 0.7707, 0.8897, 0.7893], ["Al", 0.0746, 0.3119, 0.653], ["O", 0.9174, 0.898, 0.8749], ["O", 0.9027, 0.3292, 0.8065], ["Sc", 0.6389, 0.1957, 0.7283], ["O", 0.5081, 0.1914, 0.8366], ["O", 0.8715, 0.4645, 0.5808], ["O", 0.6413, 0.6876, 0.8335], ["O", 0.8799, 0.2409, 0.5643], ["O", 0.2861, 0.4585, 0.9506], ["Al", 0.1961, 0.4711, 0.5439], ["O", 0.3395, 0.7418, 0.5235], ["O", 0.4732, 0.9097, 0.4766], ["O", 0.5313, 0.7388, 0.6735], ["O", 0.7854, 0.0076, 0.5593], ["O", 0.8501, 0.5739, 0.8576], ["Al", 0.0901, 0.9691, 0.5605], ["O", 0.6328, 0.3133, 0.7736], ["O", 0.4945, 0.3756, 0.619], ["O", 0.3047, 0.1047, 0.668], ["O", 0.3776, 0.3935, 0.7226], ["O", 0.7984, 0.6811, 0.5338], ["O", 0.8105, 0.1238, 0.7158], ["Al", 0.676, 0.6633, 0.9345], ["Al", 0.8125, 0.3302, 0.6029], ["Al", 0.5327, 0.913, 0.5818], ["O", 0.9528, 0.7595, 0.8012], ["O", 0.2772, 0.434, 0.5881], ["O", 0.2252, 0.0638, 0.9643], ["Al", 0.6116, 0.316, 0.6487], ["O", 0.2665, 0.8622, 0.45], ["O", 0.6033, 0.0511, 0.7634], ["Al", 0.7458, 0.0583, 0.6107], ["Al", 0.3751, 0.5937, 0.7849], ["O", 0.7158, 0.7043, 0.6225], ["Al", 0.6479, 0.469, 0.7859], ["O", 0.0674, 0.2313, 0.94], ["O", 0.6102, 0.8277, 0.5436], ["Al", 0.461, 0.778, 0.7195], ["O", 0.4993, 0.5021, 0.7937], ["O", 0.0444, 0.2177, 0.6961], ["O", 0.5164, 0.2265, 0.684], ["O", 0.5666, 0.7129, 0.9644], ["O", 0.9368, 0.1608, 0.8705], ["O", 0.1608, 0.8717, 0.5267], ["Al", 0.1994, 0.7365, 0.5479], ["O", 0.1116, 0.2263, 0.6082], ["O", 0.9037, 0.3639, 0.9756], ["O", 0.949, 0.9088, 0.7256], ["O", 0.9747, 0.7936, 0.9537], ["O", 0.5906, 0.4984, 0.6883], ["Al", 0.037, 0.7602, 0.6184], ["O", 0.1329, 0.625, 0.9777], ["O", 0.3726, 0.5504, 0.6564], ["O", 0.3147, 0.0421, 0.515], ["O", 0.2084, 0.8811, 0.673], ["Al", 0.444, 0.5215, 0.7035], ["Al", 0.8686, 0.8629, 0.9247], ["Al", 0.9838, 0.2838, 0.8982], ["O", 0.9851, 0.8746, 0.585], ["O", 0.7788, 0.5455, 0.9475], ["Al", 0.6052, 0.9492, 0.5044], ["O", 0.7433, 0.5343, 0.7541], ["O", 0.131, 0.64, 0.4478], ["O", 0.7, 0.8261, 0.4763], ["Al", 0.2381, 0.1394, 0.6212], ["O", 0.2516, 0.3151, 0.6583], ["O", 0.0962, 0.1027, 0.4461], ["O", 0.9274, 0.6681, 0.5991]]}, "structure_after_r2scan": {"lattice_angstrom": [[11.361, 0.0, 0.0], [0.0, 11.361, 0.0], [0.0, 0.0, 32.963]], "sites_fractional": [["Ge", 0.9999, 0.9973, 0.4191], ["Ge", 0.1922, 0.2102, 0.4335], ["Ge", 0.011, 0.5361, 0.4357], ["Ge", 0.2187, 0.7364, 0.4221], ["Ge", 0.4928, 0.9923, 0.4319], ["Ge", 0.7281, 0.1782, 0.4428], ["Ge", 0.52, 0.5187, 0.4375], ["Ge", 0.7791, 0.8172, 0.4316], ["Ge", 0.1091, 0.3755, 0.393], ["Ge", 0.3592, 0.1249, 0.3933], ["Ge", 0.1176, 0.8677, 0.3779], ["Ge", 0.3774, 0.6224, 0.3909], ["Ge", 0.6429, 0.3672, 0.3991], ["Ge", 0.8622, 0.1219, 0.3847], ["Ge", 0.6211, 0.8817, 0.3853], ["Ge", 0.8698, 0.6394, 0.393], ["Ge", 0.9939, 0.2542, 0.3453], ["Ge", 0.2525, 0.9999, 0.3438], ["Ge", 0.9879, 0.7431, 0.3415], ["Ge", 0.248, 0.4933, 0.3477], ["Ge", 0.5003, 0.2521, 0.3505], ["Ge", 0.7451, 0.9989, 0.3413], ["Ge", 0.4981, 0.7456, 0.3452], ["Ge", 0.7528, 0.4992, 0.3486], ["Ge", 0.125, 0.125, 0.3016], ["Ge", 0.375, 0.375, 0.3016], ["Ge", 0.125, 0.625, 0.3016], ["Ge", 0.375, 0.875, 0.3016], ["Ge", 0.625, 0.125, 0.3016], ["Ge", 0.875, 0.375, 0.3016], ["Ge", 0.625, 0.625, 0.3016], ["Ge", 0.875, 0.875, 0.3016], ["Ge", 0.0, 0.0, 0.2585], ["Ge", 0.25, 0.25, 0.2585], ["Ge", 0.0, 0.5, 0.2585], ["Ge", 0.25, 0.75, 0.2585], ["Ge", 0.5, 0.0, 0.2585], ["Ge", 0.75, 0.25, 0.2585], ["Ge", 0.5, 0.5, 0.2585], ["Ge", 0.75, 0.75, 0.2585], ["Ge", 0.125, 0.375, 0.2154], ["Ge", 0.375, 0.125, 0.2154], ["Ge", 0.125, 0.875, 0.2154], ["Ge", 0.375, 0.625, 0.2154], ["Ge", 0.625, 0.375, 0.2154], ["Ge", 0.875, 0.125, 0.2154], ["Ge", 0.625, 0.875, 0.2154], ["Ge", 0.875, 0.625, 0.2154], ["Ge", 0.0, 0.25, 0.1723], ["Ge", 0.25, 0.0, 0.1723], ["Ge", 0.0, 0.75, 0.1723], ["Ge", 0.25, 0.5, 0.1723], ["Ge", 0.5, 0.25, 0.1723], ["Ge", 0.75, 0.0, 0.1723], ["Ge", 0.5, 0.75, 0.1723], ["Ge", 0.75, 0.5, 0.1723], ["Ge", 0.125, 0.125, 0.1292], ["Ge", 0.375, 0.375, 0.1292], ["Ge", 0.125, 0.625, 0.1292], ["Ge", 0.375, 0.875, 0.1292], ["Ge", 0.625, 0.125, 0.1292], ["Ge", 0.875, 0.375, 0.1292], ["Ge", 0.625, 0.625, 0.1292], ["Ge", 0.875, 0.875, 0.1292], ["Ge", 0.0029, 0.9974, 0.0846], ["Ge", 0.2537, 0.2481, 0.0852], ["Ge", 0.0031, 0.4954, 0.0858], ["Ge", 0.2504, 0.7471, 0.0869], ["Ge", 0.5042, 0.0001, 0.0879], ["Ge", 0.7566, 0.2488, 0.0847], ["Ge", 0.504, 0.4982, 0.0841], ["Ge", 0.7525, 0.7473, 0.0848], ["Ge", 0.1327, 0.3747, 0.041], ["Ge", 0.3861, 0.1251, 0.0442], ["Ge", 0.1306, 0.8712, 0.0427], ["Ge", 0.3743, 0.6256, 0.0428], ["Ge", 0.6368, 0.3761, 0.0403], ["Ge", 0.8818, 0.1221, 0.0395], ["Ge", 0.6299, 0.8819, 0.0441], ["Ge", 0.885, 0.6239, 0.0419], ["Ge", 0.9989, 0.2615, 0.9957], ["Ge", 0.2785, 0.9811, 0.0045], ["Ge", 0.0253, 0.7312, 0.9987], ["Ge", 0.2325, 0.5214, 0.9984], ["Ge", 0.5288, 0.2304, 0.0007], ["Ge", 0.734, 0.02, 0.9981], ["Ge", 0.4802, 0.7784, 0.0059], ["Ge", 0.7924, 0.4753, 0.9977], ["O", 0.0771, 0.4708, 0.656], ["O", 0.6452, 0.4158, 0.8424], ["O", 0.5345, 0.7903, 0.7637], ["O", 0.4823, 0.5875, 0.5715], ["Al", 0.113, 0.1668, 0.7379], ["Al", 0.2428, 0.8698, 0.6247], ["O", 0.6772, 0.4354, 0.6229], ["Al", 0.2688, 0.341, 0.7657], ["Al", 0.6386, 0.9002, 0.7544], ["O", 0.9328, 0.5098, 0.4801], ["O", 0.5205, 0.0302, 0.5491], ["O", 0.2337, 0.4886, 0.7904], ["O", 0.4766, 0.2974, 0.9572], ["O", 0.624, 0.9224, 0.6193], ["Al", 0.9853, 0.0129, 0.8631], ["Al", 0.2565, 0.9835, 0.7059], ["Al", 0.6132, 0.2707, 0.8272], ["O", 0.2603, 0.2912, 0.8188], ["O", 0.4068, 0.3973, 0.8789], ["O", 0.5342, 0.6121, 0.4887], ["Al", 0.9135, 0.4394, 0.8465], ["Al", 0.3379, 0.2403, 0.6927], ["Al", 0.2322, 0.457, 0.6424], ["Al", 0.6457, 0.7076, 0.5107], ["Al", 0.6306, 0.8072, 0.6583], ["Al", 0.3578, 0.3525, 0.4928], ["Al", 0.3908, 0.119, 0.5444], ["Al", 0.3752, 0.3228, 0.5847], ["Al", 0.7894, 0.558, 0.6204], ["O", 0.6894, 0.8868, 0.7021], ["Al", 0.0217, 0.649, 0.7764], ["Al", 0.7332, 0.4791, 0.8918], ["O", 0.4195, 0.2762, 0.5344], ["O", 0.7938, 0.9691, 0.9534], ["O", 0.994, 0.5458, 0.7366], ["Al", 0.3583, 0.2604, 0.8574], ["O", 0.1126, 0.7475, 0.7514], ["Al", 0.3627, 0.3526, 0.929], ["O", 0.7461, 0.7546, 0.9086], ["O", 0.3094, 0.4882, 0.5149], ["O", 0.3869, 0.6832, 0.8267], ["O", 0.9386, 0.0328, 0.8082], ["O", 0.2658, 0.2013, 0.7396], ["Sc", 0.5209, 0.5505, 0.6275], ["O", 0.1658, 0.7474, 0.6027], ["O", 0.3334, 0.1732, 0.5916], ["Al", 0.8482, 0.1097, 0.533], ["O", 0.702, 0.1434, 0.8286], ["Al", 0.4115, 0.6075, 0.5263], ["Al", 0.5097, 0.7804, 0.8177], ["O", 0.1298, 0.0134, 0.735], ["Al", 0.9793, 0.5697, 0.6846], ["Al", 0.5675, 0.0514, 0.8194], ["O", 0.811, 0.1685, 0.4866], ["O", 0.6148, 0.0672, 0.4621], ["Al", 0.1741, 0.1281, 0.9223], ["O", 0.6968, 0.3078, 0.6897], ["Sc", 0.7857, 0.7394, 0.8456], ["O", 0.3792, 0.878, 0.9825], ["Al", 0.0685, 0.8324, 0.7108], ["O", 0.677, 0.2002, 0.6168], ["O", 0.522, 0.9202, 0.8371], ["O", 0.0099, 0.7221, 0.6717], ["Al", 0.8206, 0.9769, 0.6951], ["Al", 0.8556, 0.1677, 0.8229], ["O", 0.1198, 0.0456, 0.8833], ["O", 0.5979, 0.5493, 0.9037], ["Sc", 0.7907, 0.797, 0.5784], ["Al", 0.135, 0.3948, 0.8207], ["O", 0.092, 0.3139, 0.7695], ["O", 0.3738, 0.635, 0.7363], ["O", 0.8624, 0.3655, 0.7269], ["Al", 0.8535, 0.2461, 0.6941], ["O", 0.8969, 0.9098, 0.4492], ["O", 0.8401, 0.3667, 0.8915], ["O", 0.005, 0.0887, 0.5409], ["O", 0.0107, 0.5062, 0.8082], ["O", 0.1027, 0.599, 0.5441], ["O", 0.0514, 0.3668, 0.8656], ["O", 0.0609, 0.3668, 0.5408], ["O", 0.2366, 0.2724, 0.4791], ["Al", 0.7292, 0.4615, 0.7074], ["Al", 0.9569, 0.4068, 0.7644], ["O", 0.3817, 0.8735, 0.6052], ["Al", 0.293, 0.8905, 0.5009], ["Sc", 0.9236, 0.5465, 0.5387], ["O", 0.4533, 0.3898, 0.4553], ["O", 0.8295, 0.5426, 0.6728], ["Al", 0.0163, 0.2369, 0.5631], ["O", 0.377, 0.9094, 0.721], ["Al", 0.9002, 0.8947, 0.781], ["Sc", 0.4943, 0.5486, 0.856], ["O", 0.8934, 0.2997, 0.6447], ["O", 0.1673, 0.9933, 0.6022], ["O", 0.831, 0.9981, 0.6435], ["O", 0.6297, 0.1255, 0.9811], ["O", 0.2873, 0.2262, 0.9048], ["O", 0.7494, 0.8831, 0.7902], ["Al", 0.0517, 0.3044, 0.6542], ["O", 0.9022, 0.89, 0.8764], ["O", 0.88, 0.3202, 0.8084], ["Sc", 0.6157, 0.1879, 0.7292], ["O", 0.4856, 0.1846, 0.8383], ["O", 0.8469, 0.4559, 0.5815], ["O", 0.6183, 0.6832, 0.8361], ["O", 0.859, 0.2308, 0.5663], ["O", 0.2777, 0.4544, 0.9538], ["Al", 0.1764, 0.4635, 0.5444], ["O", 0.3232, 0.7365, 0.5252], ["O", 0.4644, 0.9119, 0.478], ["O", 0.508, 0.7347, 0.6753], ["O", 0.7613, 0.0014, 0.5574], ["O", 0.8274, 0.5652, 0.8589], ["Al", 0.0693, 0.9604, 0.5614], ["O", 0.6085, 0.3055, 0.7749], ["O", 0.4702, 0.3664, 0.6213], ["O", 0.2798, 0.0972, 0.6698], ["O", 0.3563, 0.388, 0.7244], ["O", 0.7774, 0.6705, 0.5347], ["O", 0.7883, 0.1161, 0.7165], ["Al", 0.6592, 0.6567, 0.9358], ["Al", 0.7897, 0.3217, 0.6038], ["Al", 0.5109, 0.9036, 0.5824], ["O", 0.9296, 0.7507, 0.802], ["O", 0.2549, 0.4257, 0.5894], ["O", 0.2105, 0.0621, 0.967], ["Al", 0.5885, 0.3049, 0.6494], ["O", 0.2562, 0.8568, 0.4516], ["O", 0.5813, 0.0441, 0.7651], ["Al", 0.7239, 0.0498, 0.61], ["Al", 0.3519, 0.5876, 0.7865], ["O", 0.6934, 0.6959, 0.6239], ["Al", 0.6231, 0.4606, 0.7867], ["O", 0.0471, 0.2266, 0.9421], ["O", 0.5917, 0.8204, 0.5443], ["Al", 0.4374, 0.7727, 0.7212], ["O", 0.4759, 0.4958, 0.7956], ["O", 0.0211, 0.2141, 0.698], ["O", 0.4926, 0.2183, 0.6854], ["O", 0.5555, 0.7091, 0.9672], ["O", 0.9144, 0.1526, 0.8722], ["O", 0.1431, 0.8646, 0.5279], ["Al", 0.1817, 0.7295, 0.5487], ["O", 0.089, 0.2176, 0.6099], ["O", 0.8906, 0.3645, 0.9794], ["O", 0.926, 0.9, 0.7259], ["O", 0.962, 0.7862, 0.9554], ["O", 0.5676, 0.4934, 0.69], ["Al", 0.0151, 0.7507, 0.6185], ["O", 0.1268, 0.6238, 0.9807], ["O", 0.3493, 0.5433, 0.6578], ["O", 0.2973, 0.0345, 0.5177], ["O", 0.1824, 0.8746, 0.6744], ["Al", 0.4209, 0.5162, 0.7048], ["Al", 0.855, 0.8539, 0.926], ["Al", 0.9633, 0.2759, 0.8994], ["O", 0.963, 0.8648, 0.5851], ["O", 0.7604, 0.5392, 0.9496], ["Al", 0.5961, 0.9491, 0.5069], ["O", 0.7186, 0.5273, 0.7555], ["O", 0.1295, 0.6335, 0.4498], ["O", 0.6913, 0.8258, 0.4782], ["Al", 0.2154, 0.1308, 0.6225], ["O", 0.2285, 0.3092, 0.6601], ["O", 0.089, 0.0979, 0.4477], ["O", 0.9045, 0.6584, 0.6005]]}, "definitions": "The barrier for holes is the channel's valence edge less the insulator's, and that for electrons is the insulator's conduction edge less the channel's. By our own rule, the glass's valence edge passes over one filled level for every 20 anions, which in oxides usually puts it 0.2 to 0.7 eV under the highest, and with nitrogen can put it further. Its conduction edge passes over up to as many empty levels that are spread over fewer than ten atoms.", "run_times": ["r²SCAN and HSE06 on the channel's crystal in our DFT code (8 atoms): 44 s on 16 vCPUs (Intel Xeon).", "melt, quench and vibrations of the glass with PET-MAD, 6 runs (125 atoms): 1,288 to 2,532 s each on 4 vCPUs (AMD EPYC, Intel Xeon).", "r²SCAN relaxation of the glass in our DFT code, 6 runs (125 atoms): 91 to 264 s each on 16 vCPUs (AMD EPYC).", "levels of the glass in our DFT code, once with HSE06 and twice with dielectric-dependent PBE0, 6 runs (125 atoms): 146 to 462 s each on 16 vCPUs (AMD EPYC, Intel Xeon).", "melt and quench of the insulator on the channel with PET-MAD, 10 runs (254 atoms): 1,307 to 1,928 s each on 16 vCPUs (AMD EPYC).", "r²SCAN relaxation of the stack in our DFT code, 10 runs (254 atoms): 185 to 404 s each on 16 vCPUs (AMD EPYC, Intel Xeon)."]}